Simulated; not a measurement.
{"formula": "BaRhPtIn2", "space_group": "P4/nmm", "property": "electric field gradients and quadrupole couplings", "method": {"name": "r²SCAN", "program": "dft", "known_error": "These runs use's own PAW data, which differ from the ground state's."}, "notes": ["The gradients are for atoms at rest. Vzz is the tensor's principal value of largest size. A coupling is the size of eQVzz/h, for the isotope's tabulated quadrupole moment Q (Stone, IAEA, INDC(NDS)-0833, 2021). A site's number counts its element's sites in the structure's order.", "Spin–orbit coupling is left out, which can move the gradients at and beside Pt and In. In our tests it moved some heavy elements' by next to nothing, and Bi's in Bi₂Se₃ by over half.", "We haven't compared a gradient at Pt with measurement, so the known error doesn't cover it."], "caution": "Some of these results are doubtful; see the notes after them.", "structure": {"origin_choice": 2, "cell": {"a": 4.697, "c": 10.872}, "sites": [["Ba", "2c", 0.25, 0.25, 0.2331], ["Rh", "2a", 0.75, 0.25, 0], ["Pt", "2c", 0.25, 0.25, 0.6312], ["In", "2b", 0.75, 0.25, 0.5], ["In", "2c", 0.25, 0.25, 0.8835]], "relaxed_in": "r²SCAN", "starting_structure": "a calculated one from the Open Quantum Materials Database"}, "values": {"sites": {"Ba": {"Vzz_1e21_V_per_m2": -0.2, "asymmetry": 0.0, "isotope": "137Ba", "quadrupole_coupling_size_MHz": 1.15, "highest_NQR_line_MHz": 0.577}, "Rh": {"Vzz_1e21_V_per_m2": 5.1, "asymmetry": 0.0}, "Pt": {"Vzz_1e21_V_per_m2": -11.2, "asymmetry": 0.0, "Vzz_axis": "along c (towards a neighbouring In)"}, "In1": {"Vzz_1e21_V_per_m2": 2.18, "asymmetry": 0.0, "isotope": "115In", "quadrupole_coupling_size_MHz": 40.8, "highest_NQR_line_MHz": 6.79}, "In2": {"Vzz_1e21_V_per_m2": -5.44, "asymmetry": 0.0, "isotope": "115In", "quadrupole_coupling_size_MHz": 102, "highest_NQR_line_MHz": 16.9}}}, "ground_state": {"method": "r²SCAN", "program": "dft", "energy_above_hull_meV_per_atom": 27, "magnetic_order": "none"}, "notes_on_the_results": {"notes": ["By Löwdin's projections in the DFT code, Pt's d orbitals hold 9.14 electrons, and dxy + dx²−y² − (dxz + dyz)/2 − dz² is +0.01, with z along the axis of Vzz. These counts move charge from anions to cations, so they compare only between sites with like neighbours, and to about 0.03 electron. A positive imbalance makes Vzz more positive, but uneven p orbitals, which aren't counted, often outweigh it.", "The gradient at Pt is what is left of large parts that cancel.", "At Ba, Rh, In1 and In2, a coarser mesh of k-points may change the gradient by up to a quarter, or by 0.04 × 10²¹ V/m² where it is small."]}, "run_times": {"this_property": ["r²SCAN single point with electric field gradients (10 atoms, 1,620 k-points): 56 s on 4 vCPUs (Intel Xeon).", "r²SCAN single point with electric field gradients on a coarser k-mesh as a check (10 atoms, 768 k-points): 90 s on 4 vCPUs (Intel Xeon).", "r²SCAN single point (10 atoms, 384 k-points): 17 s on 4 vCPUs (AMD EPYC).", "Together these used 11 vCPU-minutes."]}}